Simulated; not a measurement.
{"what": "One Ar atom of 75 eV hits bare TiN(100), along the normal, as an ion from a plasma would", "aimed_at": "a point 0.1 Å from the middle of the widest gap between the top atoms", "series": "Other records change one of the energy, the projectile, the angle, the aim and the surface.", "method": "Born–Oppenheimer dynamics on r²SCAN forces from plane-wave PAW DFT in VASP, at a cutoff of 400 eV, with the PAW files Ti_sv_GW, N_GW_new and Ar_GW, the Γ point, Gaussian smearing of 0.2 eV and no dipole correction. Our script moved the atoms by velocity Verlet, with a varying time step. The slab was relaxed in r²SCAN, to forces of 0.03 eV/Å, and starts at rest, with no thermal or zero-point motion. The Ar arrives as a neutral atom with 75 eV far from the surface, and stands for an ion that has been neutralised on its way in. The atoms at the slab's back are on weak springs, with friction and a mass of at least 16 daltons, so that they take up the shock as a deep solid would. Atoms over 5.3 Å to the side of the first contact have a weaker friction, which takes up what would have spread sideways, unless the projectile has touched them or they're off their sites. Spin-polarised states are tried as atoms come loose, but only for H and for those with two or more unpaired electrons when free, and not always for fast ones, which can be taken out from 1 Å beyond a bond's length. If a trial's state is lower, and the atom or group that gains the moment is loose, that gets the difference back as motion, having been pulled back by too high a state. Otherwise the difference is lost. Whatever comes clear of the slab is taken out of the cell, and its energy is corrected for the rest of its way by calculating it and the slab apart. The run ends 60 fs after the last atom had 1 eV or was on its way out, or at a limit of time or steps. It goes on for up to 510 fs after the hardest collision while a halogen, or a projectile heavier than He, is driven in and most of the energy is potential, since it may then rebound. If a bond has changed, an atom other than H is over 2 Å from its place, or the slab has gained or lost an atom, it's then relaxed with its back held, which is a sudden quench.", "surface": "The slab was cut from the bulk crystal, with 4 atomic layers. The lowest 2 are held at the bulk's places. For this impact it was repeated sideways, to 2.5 times the area and thickened by 2.1 Å of its crystal. The cell is Ti₁₀₀N₁₀₀, over 178 Å², and 8.5 Å thick. Here only 40 atoms count as its back, and the rest are free.", "known_errors": "This is one trajectory, and no yield or mean. The first collision changes smoothly with the aim and the energy, but what leaves and what damage stays can change wholly with a shift of a few tenths of an Å, as a real surface's vibrations would bring. The surface is undamaged, where one under a plasma is soon disordered. The electrons stay in their ground state, so an ion's neutralisation energy and any heating of the electrons are left out. Along the part of its path that lies no more than 1 Å outside the slab, Lindhard and Scharff's formula puts the projectile's loss to them at 4.3 eV (6% of its energy), which is only a rough guide for so slow an atom. The usual cells' sizes and frictions were tested with the learned potential NEP89 and a ZBL repulsion, on 780 impacts of Ar at 25 to 75 eV on 13 surfaces, against cells of about 800 to 1,500 atoms, which for the amorphous ones were wider but no deeper. The projectile's fate was the same in 97%, and the energy that it kept differed by a mean 0.4% of the impact's. Where either cell lost an atom off its top, both lost as many in about 70%. The counts of broken bonds differed by 28% of their mean. This sort of impact hasn't been checked against measurements.", "doubts": ["Some of these results are doubtful; see the notes after them."], "depths": "Depths count down from the host's top, which is the highest atom of its own elements in the slab at rest, outside any loose molecule, and are negative above that. Bonds are judged by distance.", "first_atoms_near_the_line_of_flight_in_r²SCAN": [{"atom": "N", "depth_Å": 0.0, "off_the_line_by_Å": 1.4, "bonded_to": "5 Ti", "its_shortest_bond_Å": 2.12, "Bader_charge_e": -1.77}, {"atom": "N", "depth_Å": 0.0, "off_the_line_by_Å": 1.58, "bonded_to": "5 Ti", "its_shortest_bond_Å": 2.12, "Bader_charge_e": -1.77}, {"atom": "Ti", "depth_Å": 0.18, "off_the_line_by_Å": 1.45, "bonded_to": "5 N", "its_shortest_bond_Å": 1.99, "Bader_charge_e": 1.83}, {"atom": "Ti", "depth_Å": 0.18, "off_the_line_by_Å": 1.54, "bonded_to": "5 N", "its_shortest_bond_Å": 1.99, "Bader_charge_e": 1.83}], "outcome_in_r²SCAN": "The Ar is reflected, and keeps 1.90 eV (2.5% of its energy). Nothing else leaves within 702 fs. No bond is left broken or new.", "the_trajectory_in_r²SCAN": {"fs": 702, "steps": 312, "the_projectile's_greatest_depth_Å": 2.93, "its_closest_approaches_Å": {"N": 1.65, "Ti": 1.59}, "what_came_clear": [{"what": "Ar", "through": "the top", "clear_after_fs": 424, "kinetic_energy_far_away_eV": 1.9, "degrees_from_the_normal": 8, "turned_by_degrees": 172, "cost_of_the_rest_of_its_way_when_taken_out_eV": 0.02}], "greatest_kinetic_energy_of_one_of_the_slab's_atoms_eV": {"Ti": {"in_the_trajectory": 8.58, "from_a_head-on_collision_of_two_free_atoms": 74.39}, "N": {"in_the_trajectory": 3.45, "from_a_head-on_collision_of_two_free_atoms": 57.66}}, "where_the_energy_is_at_the_end_eV": {"the_motion_of_all_that_left": 1.9, "the_motion_of_all_that_stayed": 11.95, "potential_energy": 13.28, "taken_up_by_friction": 46.27, "lost_by_the_total's_error": 1.6}, "some_steps": {"columns": ["fs", "the projectile's depth, Å", "its kinetic energy, eV", "its nearest atom, Å", "the slab's kinetic energy, eV", "the potential energy, eV"], "rows": [[0.7, -3.82, 75.03, "N 4.07", 0.0, -0.03], [4.1, -3.17, 75.01, "N 3.47", 0.0, -0.03], [7.5, -2.52, 74.72, "N 2.89", 0.0, 0.26], [10.9, -1.87, 72.89, "N 2.35", 0.02, 2.06], [14.5, -1.22, 65.45, "N 1.90", 0.35, 9.14], [18.3, -0.58, 49.6, "N 1.67", 2.71, 22.67], [22.8, 0.06, 35.53, "Ti 1.62", 10.66, 28.8], [27.8, 0.69, 32.27, "Ti 1.85", 20.79, 21.78], [34.1, 1.41, 20.16, "Ti 1.68", 20.69, 34.1], [56.3, 2.62, 2.27, "Ti 2.35", 26.87, 45.54], [190.3, 0.59, 2.45, "N 1.98", 22.32, 35.98], [320.5, -2.32, 1.4, "Ti 2.98", 14.57, 33.7], [411.0, -4.88, 1.92, "N 3.50", 17.01, 24.73], [452.5, null, null, null, 19.08, 19.65], [699.6, null, null, null, 12.25, 13.11]]}}, "the_hardest_collision": {"about": "The step with the greatest force on the projectile, before anything had left. Its potential energy counts from the slab at rest and the projectile far away, and is a single point in each method on r²SCAN's structures. ", "fs": 34.1, "depth_Å": 1.41, "nearest_atom": "Ti", "distance_Å": 1.68, "r²SCAN_force_eV_per_Å": 30.5, "the_projectile's_kinetic_energy_eV": 20.16, "potential_energy_eV": {"r²SCAN": 34.07, "r²SCAN+rVV10": 33.83, "PBEsol": 31.94, "RPBE": 35.24}, "the_methods'_spread": "3.30 eV, which is 4% of the impact's energy"}, "starting_structure": {"about": "36 atoms at and beneath the first contact, relaxed in r²SCAN. All places are in Cartesian Å, with x and y from the aim, and z from the host's top. The line of flight crosses x = y = 0 at z = -0.18.", "cell": [[12.673, 4.224, 0.0], [-4.224, 12.673, 0.0], [0.0, 0.0, 22.5]], "atoms": ["N 0.96 1.02 0.00", "N -1.15 -1.09 0.00", "N 3.07 -1.09 0.00", "N -1.15 3.13 0.00", "N 0.96 -3.20 0.00", "N -3.26 1.02 0.00", "N 3.07 3.13 0.00", "N -3.26 -3.20 0.00", "Ti 0.96 -1.09 -0.18", "Ti -1.15 1.02 -0.18", "Ti 3.07 1.02 -0.18", "Ti 0.96 3.13 -0.18", "Ti -1.15 -3.20 -0.18", "Ti -3.26 -1.09 -0.18", "Ti 3.07 -3.20 -0.18", "Ti -3.26 3.13 -0.18", "N 0.96 -1.09 -2.16", "N -1.15 1.02 -2.16", "N 3.07 1.02 -2.16", "N 0.96 3.13 -2.16", "N -1.15 -3.20 -2.16", "N -3.26 -1.09 -2.16", "N 3.07 -3.20 -2.16", "N -3.26 3.13 -2.16", "Ti 0.96 1.02 -2.18", "Ti -1.15 -1.09 -2.18", "Ti 3.07 -1.09 -2.18", "Ti -1.15 3.13 -2.18", "Ti 0.96 -3.20 -2.18", "Ti -3.26 1.02 -2.18", "Ti 3.07 3.13 -2.18", "Ti -3.26 -3.20 -2.18", "Ti 0.96 -1.09 -4.26", "Ti -1.15 1.02 -4.26", "N 0.96 1.02 -4.28", "N -1.15 -1.09 -4.28"]}, "notes_on_the_results": {"doubts": ["The total energy fell by up to 1.60 eV (2% of the impact's energy).", "The run reached its limit of time at 702 fs, so more might yet have happened."]}, "run_times": ["r²SCAN relaxation in VASP, 2 runs (200 atoms): 3,911 to 8,617 s each on 32 vCPUs (AMD EPYC).", "single points of a free atom or molecule in VASP, in several spin states (r²SCAN) (1 atoms): 32 s on 16 vCPUs (AMD EPYC).", "a leg of a r²SCAN trajectory in VASP, 13 runs (201 atoms): 8,666 to 12,790 s each on 32 vCPUs (AMD EPYC, Intel Xeon).", "single points in VASP (r²SCAN, r²SCAN+rVV10, PBEsol, RPBE), 2 runs (200 to 201 atoms): 2,329 to 2,467 s each on 32 vCPUs (AMD EPYC).", "single points of a free atom or molecule in VASP, in several spin states (r²SCAN, r²SCAN+rVV10, PBEsol, RPBE) (1 atoms): 54 s on 16 vCPUs (AMD EPYC).", "r²SCAN single point in VASP, with Bader's charges by critic2 (200 atoms): 1,158 s on 32 vCPUs (AMD EPYC)."]}